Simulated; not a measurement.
{"formula": "BaCu2SnS4", "space_group": "C2", "property": "Seebeck coefficient against doping and temperature", "of": {"carriers": "electrons"}, "method": {"name": "Boltzmann equation at a constant relaxation time, on r²SCAN's bands with spin–orbit coupling", "program": "The DFT code and BoltzTraP2 26.3.1", "known_error": "In our only tests with gaps over 1 eV in r²SCAN, on three oxides and TiCoSb, whose gaps reach 2.2 eV, it fell short of all 14 measured coefficients, typically by a third."}, "notes": ["BoltzTraP2 interpolated the bands from 215 k-points that symmetry leaves distinct, and misses further points near the edges by about 1 meV.", "Each mass is that of one parabolic band with as many electrons and the same conductivity or Seebeck coefficient.", "The values without an axis are for grains of all orientations side by side. In so low a symmetry the axes are the conductivity's principal ones, which are found anew at each doping and temperature.", "While one sign of carrier conducts, the coefficient depends on how the relaxation time changes with energy, and not on its length. The second set of values has scattering in proportion to the density of states, which in doped crystals missed measurements by more, nearly always falling short, and sometimes had the wrong sign.", "The highest power factor is sought among the dopings of 10¹⁷ to 10²¹ per cm³ that give the coefficient the carriers' own sign, and leave the Fermi level within 0.5 eV of the gap.", "Doping only moves the Fermi level in the static crystal's bands, which is crude at 10²¹ per cm³. Phonon drag and polarons are left out, and whether the crystal can be so doped or so heated isn't calculated.", "The remaining notes are on the crystal's structure and ground state.", "r²SCAN puts Cu's and Ag's filled d levels too high, so such a compound's gap is typically 0.6 to 1.1 eV too narrow, and can close."], "values": {"net_doping_per_cm3": [1e+18, 1e+19, 1e+20, 1e+21], "seebeck_coefficient_microvolt_per_K": {"300 K": [-358, -173, -51, -27], "600 K": [-452, -259, -100, -42], "900 K": [-513, -320, -148, -55]}, "seebeck_coefficient_with_scattering_by_density_of_states_microvolt_per_K": {"300 K": [-303, -126, -18, 66], "600 K": [-392, -200, -42, 77], "900 K": [-446, -252, -75, 62]}, "seebeck_coefficient_by_axis_microvolt_per_K": {"best conducting": {"300 K": [-358, -173, -51, -31], "600 K": [-452, -259, -100, -47], "900 K": [-513, -321, -150, -60]}, "second": {"300 K": [-358, -173, -51, -25], "600 K": [-452, -259, -100, -39], "900 K": [-513, -320, -149, -52]}, "third": {"300 K": [-359, -174, -50, -23], "600 K": [-451, -258, -98, -36], "900 K": [-512, -318, -144, -49]}}, "conductivity_over_relaxation_time_1e18_per_ohm_m_s": {"300 K": [0.079, 0.77, 6.2, 22], "600 K": [0.07, 0.69, 5.6, 20], "900 K": [0.057, 0.56, 4.6, 17]}, "conductivity_over_relaxation_time_by_axis_1e18_per_ohm_m_s": {"best conducting": {"300 K": [0.1, 1.0, 8.2, 30], "600 K": [0.093, 0.91, 7.5, 27], "900 K": [0.076, 0.74, 6.1, 24]}, "second": {"300 K": [0.085, 0.83, 6.6, 24], "600 K": [0.075, 0.74, 6.1, 22], "900 K": [0.062, 0.6, 4.9, 19]}, "third": {"300 K": [0.047, 0.46, 3.7, 12], "600 K": [0.042, 0.41, 3.3, 11], "900 K": [0.034, 0.33, 2.7, 9.5]}}, "undoped_seebeck_coefficient_microvolt_per_K": {"900 K": -474}, "undoped_seebeck_coefficient_with_scattering_by_density_of_states_microvolt_per_K": {"900 K": -655}, "undoped_seebeck_coefficient_by_axis_microvolt_per_K": {"best conducting": {"900 K": -394}, "second": {"900 K": -502}, "third": {"900 K": -630}}, "undoped_conductivity_over_relaxation_time_1e18_per_ohm_m_s": {"900 K": 0.0054}, "undoped_conductivity_over_relaxation_time_by_axis_1e18_per_ohm_m_s": {"best conducting": {"900 K": 0.0075}, "second": {"900 K": 0.0057}, "third": {"900 K": 0.0029}}, "undoped_carriers_of_each_sign_per_cm3": {"900 K": 8e+16}, "fermi_level_above_the_conduction_band_bottom_eV": {"300 K": [-0.04, 0.03, 0.19, 0.5], "600 K": [-0.14, -0.02, 0.17, 0.46], "900 K": [-0.28, -0.09, 0.13, 0.42]}, "conductivity_mass_in_electron_masses": {"300 K": [0.36, 0.37, 0.46, 1.3], "600 K": [0.4, 0.41, 0.5, 1.4], "900 K": [0.49, 0.51, 0.62, 1.6]}, "seebeck_mass_in_electron_masses": {"300 K": [0.35, 0.35, 0.37, 0.91], "600 K": [0.36, 0.36, 0.39, 0.7], "900 K": [0.4, 0.4, 0.43, 0.62]}, "highest_power_factor_over_relaxation_time_1e10_W_per_m_K2_s": {"300 K": 2.4, "600 K": 6.1, "900 K": 10}, "doping_at_that_power_factor_per_cm3": {"300 K": 2e+19, "600 K": 5e+19, "900 K": 9e+19}, "seebeck_coefficient_at_that_power_factor_microvolt_per_K": {"300 K": -137, "600 K": -145, "900 K": -153}, "gap_of_these_bands_eV": 1.21}, "structure": {"cell": {"a": 10.816, "b": 6.32, "c": 7.514, "beta": 131.18}, "sites": [["Ba", "2a", 0, 0, 0], ["Cu", "4c", 0.2003, 0.9423, 0.6227], ["Sn", "2b", 0, 0.505, 0.5], ["S", "4c", 0.1715, 0.7397, 0.8357], ["S", "4c", 0.1765, 0.2696, 0.4968]], "relaxed_in": "r²SCAN", "starting_structure": "a calculated one from the Alexandria database"}, "ground_state": {"method": "r²SCAN", "program": "dft", "energy_above_hull_meV_per_atom": 29, "magnetic_order": "none"}, "notes_on_the_results": {"notes": ["The bands have a gap of 1.21 eV, against a gap of 1.21 eV without spin–orbit coupling.", "Within 0.3 eV of their bottom, the conduction bands have minima at Γ (one valley).", "The undoped values hang on the gap, and the coefficient above all on the assumption that electrons and holes have the same relaxation time. At 900 K they hold only for a perfect crystal, since a real one's defects can outnumber so few carriers. At 300 and 600 K the gap is too wide for the sums to give them.", "The remaining notes are on the crystal's structure and ground state.", "The crystal lies 29 meV per atom above another structure of this formula, one from the Materials Project in space group P3_121."]}, "run_times": {"this_property": ["r²SCAN+SOC single point with band energies, 3 runs (8 atoms, 45 k-points): from 7 s (bands at 29 k-points) to 42 s (bands at 158 k-points) on 16 vCPUs, summing to 62 s.", "BoltzTraP2, band interpolation and Boltzmann transport (8 atoms, 14 bands, 215 irreducible k-points): 12 s on 4 vCPUs (Intel Xeon).", "BoltzTraP2, band interpolation and search for valleys (8 atoms, 14 bands, 215 irreducible k-points): 4 s on 4 vCPUs (Intel Xeon).", "Together these used 18 vCPU-minutes."]}}